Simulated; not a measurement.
{"formula": "ScAuSb2", "space_group": "P4/nmm", "property": "relaxed structure and formation energy", "method": {"name": "r²SCAN", "program": "dft", "known_error": "On compounds other than oxides and halides in our tests, it missed measured formation enthalpies by 0.06 eV per atom and volumes by 1.6% on average."}, "notes": ["A learned potential took the relaxation's first steps, and DFT finished it. No distortion of lower symmetry was looked for, except any that an order of spins or orbitals brings, so the crystal may be unstable against one.", "The values with spin–orbit coupling rest on a further run, with no atom moved. All the others leave it out.", "The hull is built from a list of measured and predicted phases of these elements, in the same method. Most of those were relaxed by a learned potential and then loosely by DFT, which in a few left the potential's cell as it was.", "In our tests the cohesive energies of 22 transition metals missed by 0.4 eV per atom on average, and a compound carries its elements' errors in proportion.", "The states at the Fermi level are averaged over about 0.1 eV.", "A label such as Sb1 counts that element's sites, in the structure's order.", "Our list of phases has no other structure of this formula, so none was compared."], "structure": {"origin_choice": 2, "cell": {"a": 4.245, "c": 9.984}, "sites": [["Sc", "2c", 0.25, 0.25, 0.2612], ["Au", "2a", 0.75, 0.25, 0], ["Sb", "2b", 0.75, 0.25, 0.5], ["Sb", "2c", 0.25, 0.25, 0.8072]], "relaxed_in": "r²SCAN", "before_relaxation": {"source": "a calculated one from the Alexandria database", "space_group": "P4/nmm", "origin_choice": 2, "cell": {"a": 4.329, "c": 9.696}, "sites": [["Sc", "2c", 0.25, 0.25, 0.257], ["Au", "2a", 0.75, 0.25, 0], ["Sb", "2b", 0.75, 0.25, 0.5], ["Sb", "2c", 0.25, 0.25, 0.8015]]}}, "values": {"formation_energy_eV_per_atom": -0.501, "energy_above_hull_meV_per_atom": 107, "cohesive_energy_eV_per_atom": 3.64, "band_gap_eV": 0.0, "states_at_fermi_level_per_eV_per_atom": 0.29, "unenhanced_sommerfeld_coefficient_mJ_per_K2_per_mol_of_atoms": 0.68, "density_g_per_cm3": 8.96, "volume_Å3_per_atom": 22.49, "magnetic_order": "none", "formation_energy_with_spin_orbit_eV_per_atom": -0.5, "band_gap_with_spin_orbit_eV": 0.0, "states_at_fermi_level_with_spin_orbit_per_eV_per_atom": 0.27, "dimensions_of_bonding": 3, "is_polar": false, "nearest_neighbours_Å": {"Au–Sb": 2.87, "Sb–Sb": 3.0, "Sc–Sb": 3.08}, "neighbours": {"Sc": "8 Sb (4 at 3.08 and 4 at 3.19 Å) and 4 Au at 3.36 Å [distorted cuboctahedron]", "Au": "4 Sb at 2.87 Å, 4 Au at 3.00 Å and 4 Sc at 3.36 Å [cuboctahedron]", "Sb1": "4 Sb at 3.00 Å and 4 Sc at 3.19 Å", "Sb2": "4 Au at 2.87 Å and 4 Sc at 3.08 Å"}, "lowest_mixture_of_other_formulas": [{"formula": "ScAu2", "space_group": "I4/mmm", "share_of_atoms": 0.375, "formation_energy_eV_per_atom": -0.874, "structure_is_from": "the Materials Project"}, {"formula": "Sb", "share_of_atoms": 0.375}, {"formula": "ScSb", "space_group": "Fm-3m", "share_of_atoms": 0.25, "formation_energy_eV_per_atom": -1.121, "structure_is_from": "the Materials Project"}], "energy_above_that_mixture_meV_per_atom": 107}, "notes_on_the_results": {"notes": ["The formation energy is relative to hcp Sc (ferromagnetic in r²SCAN, unlike the real metal; the moments lower it by about 40 meV per atom), fcc Au and rhombohedral Sb.", "No lower state came from starting with parallel spins.", "Its electrons could fill whole bands, but these overlap the next by at least 0.90 eV."]}, "run_times": {"relaxation_and_ground_state": ["The learned potential PET-MAD, first guess at the structure, which DFT may not use (8 atoms): 10 s on 4 vCPUs (AMD EPYC).", "r²SCAN single point, 5 runs (8 atoms): from 5 s (196 k-points, light settings) to 38 s (196 k-points, spin-polarised, light settings) on 4 vCPUs, summing to 1.8 min.", "r²SCAN relaxation, 2 runs (8 atoms, 216 k-points): 22 s (2 steps) and 45 s (8 steps) on 4 vCPUs.", "r²SCAN single point with band energies (8 atoms, 256 k-points, bands at 126 k-points): 32 s on 4 vCPUs (Intel Xeon).", "r²SCAN single point with density of states (8 atoms, 147 k-points, 1,176-point k-mesh for the density of states): 11 s on 4 vCPUs (AMD EPYC).", "r²SCAN+SOC single point with density of states (8 atoms, 147 k-points, 1,176-point k-mesh for the density of states): 53 s on 16 vCPUs (AMD EPYC).", "Together these used 29 vCPU-minutes."]}}